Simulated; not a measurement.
{"formula": "RhSnS", "space_group": "P2_1/c", "property": "point defect", "of": {"defect": "interstitial H"}, "method": {"name": "DD-RSH-CAM supercell at one k-point, with the atoms held where r²SCAN left them after a search in PBEsol, and corrected for its size", "program": "VASP 6.6.1, with our DFT code for the band gap and the permittivities, and pydefect 0.10.1 for the correction", "known_error": "Hydrogen's levels were 0.13 eV from measured ones on average in eight semiconductors."}, "notes": ["Charges from +1 to −1 were calculated, in a supercell of 72 atoms whose images lie 11.7 Å apart. There, at one mean-value k-point, away from Γ, VASP relaxed 13 defect structures with PBEsol, and then, with r²SCAN, the best at each charge that the defect held. A relaxation stops, often at its first step in the second functional, once it is predicted to gain under 4 meV more in the first or 8 meV in the second, and that gain is counted. One that runs out of steps may have up to 50 meV left. The size correction (after Kumagai and Oba) uses a static permittivity of 30 to 41 by axis.", "This method can miss carriers that trap themselves on low-spin Co in its oxides, so it may miss one on Rh here, and a shallow level may in truth be deep.", "Only its likeliest places were calculated, so a lower one may have been missed. Only the nearest neighbours are listed, so longer bonds may be left out.", "A shallow level's depth isn't the hybrid's own, since the model takes its mass and permittivity from the study in r²SCAN."], "caution": "Some of these results are doubtful; see the notes after them.", "structure": {"cell": {"a": 6.234, "b": 6.208, "c": 6.264, "beta": 111.93}, "sites": [["Rh", "4e", 0.2024, 0.0128, 0.1945], ["Sn", "4e", 0.3516, 0.6319, 0.1272], ["S", "4e", 0.1499, 0.1313, 0.8186]], "relaxed_in": "r²SCAN", "starting_structure": "a calculated one from the Alexandria database"}, "values": {"host_band_gap_eV": 0.31, "stable_charges": [1, 0], "transition_levels": [{"charges": "+1/0", "above_valence_band_eV": 0.28, "below_conduction_band_eV": 0.03, "kind": "shallow donor"}]}, "ground_state": {"method": "r²SCAN", "program": "our DFT code", "energy_above_hull_meV_per_atom": 0, "magnetic_order": "none"}, "notes_on_the_results": {"notes": ["VASP then ran DD-RSH-CAM on two of the defect's structures and on the perfect cell, with the atoms held. Those are the states that were stable in r²SCAN or might become so, and the hybrid hasn't tested any other charge. The valence-band top is the perfect cell's highest level, moved by r²SCAN's step from its k-point to the true top, and the gap of 0.3 eV is DD-RSH-CAM's by our DFT code. These values leave out spin–orbit coupling, which hardly changes the ground state's gap. DD-RSH-CAM's share of exact exchange falls from 100% at short range to 4% at long range, which is the inverse of the crystal's electronic permittivity, and is half way between at 0.4 Å. Where a band edge is made of d levels whose shell isn't full, DD-RSH-CAM's gap can be far too wide: by 1 to 3 eV in the monoxides from MnO to NiO (Liu et al., 2020, J. Phys.: Condens. Matter 32, 015502). In our tests it is 0.7 eV too wide in TiO₂, whose shell is empty, and in LiCoO₂, whose cobalt has no moment, it is 6.5 eV where HSE06 gives 4.2.", "As the Fermi level rises through the gap, the defect's charge goes from +1 to 0. (+1/0) is shallow: no deeper state of its electron was found, and a hydrogen-like model with a calculated band mass of 2.8 free-electron masses binds it by roughly 0.033 eV. No negative state was found to be stable in the gap.", "Counting from the valence-band top, the study from r²SCAN's energies, in HSE06's gap of 0.6 eV, has (+1/0) shallow, about 0.033 eV from the conduction-band bottom by a hydrogen-like model.", "At a charge of +1, it has 1 Rh at 1.61 Å.", "In DD-RSH-CAM some of the charge is in a band at a charge of 0, so that state is left out.", "These further numbers aren't settled. A state at a charge of 0 isn't counted, since some of the charge is in a band. If it is counted, then by DD-RSH-CAM's own states, at +1 and 0, (+1/0) lies 0.11 eV below the conduction-band bottom. The energy of so spread an electron depends on the cell. At its one k-point, the perfect crystal's lowest empty level lies 0.07 eV above the conduction-band bottom, and the electron gains up to 0.08 eV by exchange with itself.", "The remaining notes are on the crystal's structure and ground state.", "In r²SCAN, a gap as narrow as this crystal's is often half the real one, or less."]}, "run_times": {"this_property": ["Our DFT code, r²SCAN DFPT permittivity and Born charges with their ground state (12 atoms, 180 k-points, 8×8×8 k-mesh for the density and further k-points of its own for the field's response): 3.3 min on 16 vCPUs (Intel Xeon).", "Our DFT code, RPA@r²SCAN dielectric matrix at one q-point with its ground state (12 atoms, 4 k-points, 938 empty bands, 150 eV screening cutoff): 35 s on 16 vCPUs (Intel Xeon).", "Our DFT code, DD-RSH-CAM single point, 2 runs (12 atoms, 72 k-points): 2.2 to 3.2 min each on 16 vCPUs (Intel Xeon).", "Our DFT code, DD-RSH-CAM's screened stand-in single point with band energies, 2 runs (12 atoms, 72 k-points): 2.9 min (bands at 5 k-points) and 6.5 min (bands at 7 k-points) on 16 vCPUs (Intel Xeon).", "Our DFT code, r²SCAN single point (12 atoms, 40 k-points): 14 s on 4 vCPUs (Intel Xeon Platinum 8175M).", "Our DFT code, HSE06 single point with band energies, 2 runs (12 atoms, 72 k-points): 3.5 min (bands at 5 k-points) and 3.7 min (bands at 7 k-points) on 16 vCPUs.", "Our DFT code, HSE06 single point (12 atoms, 72 k-points): 1.9 min on 16 vCPUs (AMD EPYC).", "Our DFT code, r²SCAN single point with band energies (12 atoms, 90 k-points, bands at 4 k-points): 6 s on 16 vCPUs (AMD EPYC).", "Our DFT code, r²SCAN DFPT Γ-point phonons, permittivity and Born charges with their ground state (12 atoms, 180 k-points, 8×8×8 k-mesh for the density and further k-points of its own for the field's response): 4.0 min on 16 vCPUs (AMD EPYC).", "pydefect, finite-size charge corrections, 14 runs: 2 to 3 s each on 4 vCPUs, summing to 36 s.", "Its runs, timed or not, include those on the perfect crystal, and the semilocal search for the defect's structures."]}}